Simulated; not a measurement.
{"formula": "Mg3Rh2Ag2", "space_group": "Cmmm", "property": "orbital make-up of the electronic states", "method": {"name": "r²SCAN, with Löwdin's projections of the states", "program": "our DFT code", "known_error": "In our tests on 61 crystals, our DFT code and VASP agreed within 0.05 eV on a centre and 1 point on a share nine times in ten, but another choice of orbitals often changes a share by 10 to 60% of itself, and typically moves a centre by 0.1 eV, or by 0.3 for an early metal's d and 0.7 for a metal's p."}, "notes": ["Our DFT code projects the states on free atoms' orbitals, made orthogonal by Löwdin's method, and our own script averages over energy, so counts and shares are approximate.", "A shell's centre is the mean energy of the middle 80% of its filled states, over all its element's atoms, and its marks are the means around their 10% and 90% points. Its count includes its share of the bonds, so a formally empty shell has one too.", "Energies are from the Fermi level, and states are counted down to −12 eV. A shell may have gaps between its marks, so its centre is a mean and needn't be a level. Weight in a distant band can pull a mark far out, and the centre too.", "Densities of states are of both spins, and are converged to about 5%, except beside narrow peaks and in dips. Those at the Fermi level are averaged over about 0.1 eV, so beside a steep edge they take in its tail."], "caution": "Some of these results are doubtful; see the notes after them.", "values": {"filled_shells": {"Rh 4d": {"electrons_per_atom": 8.9, "centre_eV": -1.87, "lower_mark_eV": -3.4, "upper_mark_eV": -0.7}, "Ag 4d": {"electrons_per_atom": 9.9, "centre_eV": -4.94, "lower_mark_eV": -5.8, "upper_mark_eV": -3.9}}, "states_at_the_fermi_level_per_eV_per_atom": 0.3, "mean_states_per_eV_per_atom_in_ranges_from_the_fermi_level": {"−1.5 to 0 eV": 0.88, "−0.3 to 0 eV": 0.32, "0 to 0.3 eV": 0.29, "0 to 1.5 eV": 0.27}, "shares_at_the_fermi_level_percent": {"Rh 4d": 36, "Ag 4d": 2, "the rest": 62}, "states_at_the_fermi_level_per_eV_per_atom_of_its_element": {"Rh 4d": 0.38, "Ag 4d": 0.022}}, "structure": {"cell": {"a": 3.143, "b": 23.448, "c": 3.128}, "sites": [["Mg", "2a", 0, 0, 0], ["Mg", "4i", 0, 0.1264, 0], ["Rh", "4j", 0, 0.4341, 0.5], ["Ag", "4j", 0, 0.2989, 0.5]], "relaxed_in": "r²SCAN", "starting_structure": "a calculated one from the Alexandria database"}, "ground_state": {"method": "r²SCAN", "program": "our DFT code", "energy_above_hull_meV_per_atom": 63, "magnetic_order": "none"}, "notes_on_the_results": {"notes": ["Within 1.5 eV of the Fermi level the density of states, per eV and atom and averaged over about 0.1 eV, is highest (1.31) at −1.25 eV. Within 1.5 eV of the Fermi level it is lowest (0.19) at +0.70 eV.", "The rest of the states lies in shells that aren't named, such as most elements' outer s, or in no orbital, as between the atoms. At the Fermi level it is so large that the named shells are a poor description. Most metals' empty p shells aren't projected on, so their neighbours' counts and shares take in part of that weight."]}, "run_times": {"this_property": ["Our DFT code, r²SCAN single point with density of states (7 atoms, 11×11×11 k-mesh, 21×21×21 k-mesh for the density of states): 41 s on 16 vCPUs (AMD EPYC)."]}}